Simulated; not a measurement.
{"formula": "LiCo(CO3)2", "space_group": "R-3", "property": "orbital make-up of the electronic states", "method": {"name": "r²SCAN+U (U = 2.3 eV on Co), with Löwdin's projections of the states", "program": "our DFT code", "known_error": "In our tests on eleven compounds of Cr to Ni, VASP's U, which acts on other orbitals than our DFT code's, gave the d states 1 to 9 points more of the valence edge, in one made the lowest empty state another band's, and moved the d states' centre up by up to 0.4 eV and the anion's p down by up to 0.6 in the five where those were compared, while another choice of orbitals often changes a share by 10 to 60% of itself."}, "notes": ["Our DFT code projects the states on free atoms' orbitals, made orthogonal by Löwdin's method, and our own script averages over energy, so counts and shares are approximate.", "A shell's centre is the mean energy of the middle 80% of its filled states, over all its element's atoms, and its marks are the means around their 10% and 90% points. Its count includes its share of the bonds, so a formally empty shell has one too.", "What a shell has below the lowest energy that is counted, as in the 2s bands of N, O and F, is left out, so its count can be short.", "Energies are from the valence-band top, and states are counted down to −12 eV. A shell may have gaps between its marks, so its centre is a mean and needn't be a level. Weight in a distant band can pull a mark far out, and the centre too.", "The U lowers the filled states of the shell that it acts on and raises the empty ones, so these figures depend on its size.", "The shares of the highest filled and the lowest empty state are means over any states that are degenerate with them. Those within 0.3 eV can differ, since a flatter band nearby can outweigh that state.", "The rest of the states lies in shells that aren't named, such as most elements' outer s, or in no orbital, as between the atoms. Most metals' empty p shells aren't projected on, so their neighbours' counts and shares take in part of that weight.", "The remaining notes are on the crystal's structure and ground state.", "In a compound of low-spin Fe, Co or Ni without moments, the gap in r²SCAN+U can be too wide as well as too narrow."], "structure": {"cell": {"a": 4.493, "c": 14.623}, "sites": [["Li", "3a", 0, 0, 0], ["Co", "3b", 0, 0, 0.5], ["C", "6c", 0, 0, 0.2412], ["O", "18f", 0.0184, 0.2942, 0.2429]], "relaxed_in": "r²SCAN+U (U = 2.3 eV on Co)", "starting_structure": "a calculated one from the Materials Project"}, "values": {"filled_shells": {"Co 3d": {"electrons_per_atom": 7.2, "centre_eV": -1.93, "lower_mark_eV": -4.8, "upper_mark_eV": -0.3}, "C 2p": {"electrons_per_atom": 1.4, "centre_eV": -6.23, "lower_mark_eV": -7.3, "upper_mark_eV": -3.7}, "O 2p": {"electrons_per_atom": 4.8, "centre_eV": -3.45, "lower_mark_eV": -7.6, "upper_mark_eV": -0.5}}, "shares_within_0.3_eV_of_the_valence_band_top_percent": {"O 2p": 71, "Co 3d": 27, "C 2p": 1, "the rest": 1}, "shares_within_0.3_eV_of_the_conduction_band_bottom_percent": {"Co 3d": 64, "O 2p": 26, "C 2p": 5, "the rest": 5}, "shares_of_the_highest_filled_state_percent": {"O 2p": 67, "Co 3d": 31, "C 2p": 1, "the rest": 1}, "shares_of_the_lowest_empty_state_percent": {"Co 3d": 61, "O 2p": 27, "C 2p": 7, "the rest": 5}}, "ground_state": {"method": "r²SCAN+U", "program": "our DFT code", "energy_above_hull_meV_per_atom": 4, "magnetic_order": "none"}, "notes_on_the_results": {"notes": ["The remaining notes are on the crystal's structure and ground state.", "The crystal's relaxation began in space group P-1 with 10 atoms in the primitive cell, and ended within 0.03 Å of the higher symmetry of space group R-3."]}, "run_times": {"this_property": ["Our DFT code, r²SCAN+U single point with density of states (10 atoms, 245 k-points, 2,880-point k-mesh for the density of states): 47 s on 16 vCPUs (Intel Xeon)."]}}